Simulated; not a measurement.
{"formula": "FeNiSn4", "space_group": "P4/mcc", "property": "relaxed structure and formation energy", "method": {"name": "r²SCAN", "program": "dft", "known_error": "On magnetic metals in our tests, it missed measured formation enthalpies by 0.08 eV per atom and volumes by 2% on average. Its competing phases and elements may have used any of our builds. Put on one zero, their energies agreed within 0.13 meV per atom in nine of ten, but about one magnetic run in fifty ended in another state."}, "notes": ["A learned potential took the relaxation's first steps, and DFT finished it. No distortion of lower symmetry was looked for, except any that an order of spins or orbitals brings, so the crystal may be unstable against one.", "The values with spin–orbit coupling rest on a further run, with no atom moved and the spins started along c. All the others leave it out.", "The hull is built from a list of measured and predicted phases of these elements, in the same method. Most of those were relaxed by a learned potential and then loosely by DFT, which in a few left the potential's cell as it was.", "In our tests the cohesive energies of 22 transition metals missed by 0.4 eV per atom on average, and a compound carries its elements' errors in proportion.", "The states at the Fermi level are averaged over about 0.1 eV.", "Our list of phases has no other structure of this formula, so none was compared.", "r²SCAN puts the magnetic metals Cr, Fe and Co too low in energy beside many of their compounds, so one that has been made can seem unstable, most of all where that element is among its competing phases. In our tests, the formation energies of CoSb, Co₂P, Zr₂Co, HfCo₂, FeGe, FeSi and Cr₃Si lay about 0.1 to 0.2 eV per atom above measured ones, but those of Pt's alloys with Cr or Fe (CrPt₃, FePt, FePt₃ and Fe₃Pt) lay about as far below. r²SCAN puts grey tin, the reference for Sn, about 0.1 eV per atom too far below white tin, the metal (against the real difference in Mehl et al., arXiv:2010.07168). So a metal's formation energy can be about 0.1 eV too high for each Sn atom, as our fit to measured intermetallics also finds, with a wide scatter. That changes its energy above the hull only where elemental Sn is a competing phase.", "r²SCAN can give a metal moments that are too large, or that the real one lacks, and can choose the wrong order."], "structure": {"cell": {"a": 6.496, "c": 5.403}, "sites": [["Fe", "2a", 0, 0, 0.25], ["Ni", "2c", 0.5, 0.5, 0.25], ["Sn", "8m", 0.1664, 0.3388, 0]], "relaxed_in": "r²SCAN", "before_relaxation": {"source": "a calculated one from the Alexandria database", "space_group": "P4/mcc", "cell": {"a": 6.549, "c": 5.408}, "sites": [["Fe", "2a", 0, 0, 0.25], ["Ni", "2c", 0.5, 0.5, 0.25], ["Sn", "8m", 0.1636, 0.3361, 0]]}}, "values": {"formation_energy_eV_per_atom": 0.053, "energy_above_hull_meV_per_atom": 123, "cohesive_energy_eV_per_atom": 3.67, "band_gap_eV": 0.0, "states_at_fermi_level_per_eV_per_atom": 0.31, "unenhanced_sommerfeld_coefficient_mJ_per_K2_per_mol_of_atoms": 0.74, "density_g_per_cm3": 8.58, "volume_Å3_per_atom": 19.0, "magnetic_order": "ferromagnetic", "kind_of_order_is_decided_in_this_method": true, "net_moment_μB_per_formula_unit": 2.12, "formation_energy_with_spin_orbit_eV_per_atom": 0.057, "band_gap_with_spin_orbit_eV": 0.0, "states_at_fermi_level_with_spin_orbit_per_eV_per_atom": 0.31, "dimensions_of_bonding": 3, "is_polar": false, "nearest_neighbours_Å": {"Fe–Fe": 2.7, "Ni–Ni": 2.7, "Ni–Sn": 2.76}, "neighbours": {"Fe": "2 Fe at 2.70 Å and 8 Sn at 2.80 Å", "Ni": "2 Ni at 2.70 Å and 8 Sn at 2.76 Å", "Sn": "2 Ni at 2.76 Å, 2 Fe at 2.80 Å and 11 Sn at 3.01 to 3.47 Å"}, "lowest_mixture_of_other_formulas": [{"formula": "Sn", "share_of_atoms": 0.511}, {"formula": "NiSn", "space_group": "P6_3/mmc", "share_of_atoms": 0.311, "formation_energy_eV_per_atom": -0.21}, {"formula": "Fe15Ni", "space_group": "Pm-3m", "share_of_atoms": 0.178, "formation_energy_eV_per_atom": -0.029, "structure_is_by_analogy": true}], "energy_above_that_mixture_meV_per_atom": 123}, "notes_on_the_results": {"notes": ["The formation energy is relative to ferromagnetic bcc Fe, ferromagnetic fcc Ni and grey Sn."]}, "run_times": {"relaxation_and_ground_state": ["The learned potential PET-OMat, first guess at the structure, which DFT may not use (12 atoms): 11 s on 4 vCPUs (AMD EPYC).", "r²SCAN single point, 7 runs (12 atoms): from 9 s (180 k-points, light settings) to 30 s (180 k-points, spin-polarised, light settings) on 4 vCPUs (AMD EPYC), summing to 2.2 min.", "r²SCAN single point, 10 runs (spin-polarised): from 13 s (24 atoms, 90 k-points, light settings) to 82 s (48 atoms, 64 k-points, light settings) on 16 vCPUs (AMD EPYC), summing to 5.0 min.", "r²SCAN relaxation, 4 runs (spin-polarised): from 17 s (12 atoms, 160 k-points, 6 steps) to 74 s (24 atoms, 90 k-points, 6 steps) on 16 vCPUs (AMD EPYC), summing to 2.5 min.", "r²SCAN single point with band energies (12 atoms, 384 k-points, bands at 118 k-points, spin-polarised): 23 s on 16 vCPUs (AMD EPYC).", "r²SCAN single point with density of states (12 atoms, 108 k-points, 864-point k-mesh for the density of states, spin-polarised): 16 s on 16 vCPUs (AMD EPYC).", "r²SCAN+SOC single point with density of states (12 atoms, 108 k-points, 864-point k-mesh for the density of states): 42 s on 16 vCPUs (AMD EPYC).", "Together these used 2.5 vCPU-hours."]}}